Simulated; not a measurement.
{"formula": "C16H11F3O", "space_group": "P-1", "property": "relaxed structure and formation energy", "method": {"name": "r²SCAN+rVV10", "program": "dft", "known_error": "On molecular and organic crystals with hydrogen in our tests, none with a Hubbard U, it put 14 formation energies 0.1 eV per atom below their measured enthalpies, and made volumes 5% too small, on average. Its competing phases and elements may have used any of our builds. Put on one zero, their energies agreed within 0.13 meV per atom in nine of ten, but about one magnetic run in fifty ended in another state."}, "notes": ["A learned potential took the relaxation's first steps, and DFT finished it. No distortion of lower symmetry was looked for, except any that an order of spins or orbitals brings, so the crystal may be unstable against one.", "The hull is built from a list of measured and predicted phases of these elements, in the same method. Most of those were relaxed by a learned potential and then loosely by DFT, which in a few left the potential's cell as it was.", "The formation energy leaves out zero-point energy, which matters with so much hydrogen.", "The cohesive energy is relative to free atoms, and not to free molecules.", "An organic compound can lie far above the hull and still keep, since its bonds change only over high barriers.", "The groups are judged by their atoms' distances, and leave out bonds to metals.", "A label such as C1 counts that element's sites, in the structure's order.", "The formation energy is relative to graphite, H₂ molecules, O₂ molecules and F₂ molecules.", "Our list of phases has no other structure of this formula, so none was compared.", "In a crystal of molecules, the gap in r²SCAN+rVV10 was typically 35 to 45% narrower than by G₀W₀ in our tests."], "values": {"formation_energy_eV_per_atom": -0.274, "energy_above_hull_meV_per_atom": 227, "cohesive_energy_eV_per_atom": 5.26, "band_gap_eV": 2.55, "gap_is_direct": false, "least_direct_gap_eV": 2.61, "density_g_per_cm3": 1.54, "volume_Å3_per_atom": 9.61, "magnetic_order": "none", "covalent_groups_of_non_metals_per_formula_unit": {"C16H11F3O": 1}, "dimensions_of_bonding": 0, "is_polar": false, "nearest_neighbours_Å": {"C–H": 1.08, "C–O": 1.23, "C–C": 1.34, "C–F": 1.34}, "neighbours": {"C1, C3, C4, C7, C8, C9, C10, C11, C12, C13 and C14": "1 H at 1.08 to 1.09 Å and 2 C at 1.34 to 1.47 Å (C–C–C 119 to 127°)", "C2, C6 and C15": "3 C at 1.39 to 1.49 Å", "C5": "3 F (1 at 1.34, 1 at 1.35 and 1 at 1.36 Å) and 1 C at 1.49 Å", "C16": "1 O at 1.23 Å and 2 C at 1.47 and 1.49 Å", "H1, H2, H3, H4, H5, H6, H7, H8, H9, H10 and H11": "1 C at 1.08 to 1.09 Å", "O": "1 C at 1.23 Å", "F1, F2 and F3": "1 C at 1.34 to 1.36 Å"}, "lowest_mixture_of_other_formulas": [{"formula": "C", "share_of_atoms": 0.468}, {"formula": "CH4", "space_group": "I-43m", "share_of_atoms": 0.242, "formation_energy_eV_per_atom": -0.258, "structure_is_from": "the Materials Project"}, {"formula": "(H3O)(HF)3F", "space_group": "P-1", "share_of_atoms": 0.177, "formation_energy_eV_per_atom": -1.541, "structure_is_from": "the Materials Project"}, {"formula": "(H3O)(HF)F", "space_group": "P2_1/c", "share_of_atoms": 0.113, "formation_energy_eV_per_atom": -1.46, "structure_is_from": "the Materials Project"}], "energy_above_that_mixture_meV_per_atom": 227}, "structure": {"cell": {"a": 5.79, "b": 7.07, "c": 14.706, "alpha": 95.9, "beta": 94.68, "gamma": 92.54}, "sites": [["C", "2i", 0.0319, 0.1224, 0.1726], ["C", "2i", 0.0889, 0.8079, 0.6486], ["C", "2i", 0.1216, 0.1134, 0.3355], ["C", "2i", 0.1799, 0.0789, 0.2454], ["C", "2i", 0.1627, 0.7704, 0.5536], ["C", "2i", 0.1827, 0.8007, 0.8117], ["C", "2i", 0.2159, 0.5939, 0.2467], ["C", "2i", 0.2406, 0.7668, 0.7211], ["C", "2i", 0.2482, 0.6238, 0.1565], ["C", "2i", 0.317, 0.7569, 0.974], ["C", "2i", 0.354, 0.2687, 0.7961], ["C", "2i", 0.3506, 0.7599, 0.8847], ["C", "2i", 0.3954, 0.6365, 0.3155], ["C", "2i", 0.3889, 0.2939, 0.706], ["C", "2i", 0.4648, 0.6927, 0.1345], ["C", "2i", 0.4864, 0.2762, 0.9606], ["H", "2i", 0.0813, 0.0956, 0.1031], ["H", "2i", 0.0494, 0.5378, 0.2635], ["H", "2i", 0.1064, 0.5903, 0.1036], ["H", "2i", 0.148, 0.7777, 0.9991], ["H", "2i", 0.238, 0.0784, 0.3921], ["H", "2i", 0.1872, 0.2168, 0.8144], ["H", "2i", 0.2486, 0.2612, 0.6525], ["H", "2i", 0.3423, 0.0152, 0.2326], ["H", "2i", 0.3685, 0.6138, 0.3857], ["H", "2i", 0.4047, 0.706, 0.708], ["H", "2i", 0.4775, 0.272, 0.1353], ["O", "2i", 0.2853, 0.2747, 0.9824], ["F", "2i", 0.0084, 0.2116, 0.5119], ["F", "2i", 0.2393, 0.593, 0.5376], ["F", "2i", 0.3408, 0.8912, 0.5387]], "relaxed_in": "r²SCAN+rVV10", "before_relaxation": {"source": "a measured one from the Crystallography Open Database", "space_group": "P-1", "cell": {"a": 5.828, "b": 7.342, "c": 14.865, "alpha": 95.45, "beta": 94.83, "gamma": 92.51}, "sites": [["C", "2i", 0.0187, 0.1185, 0.1702], ["C", "2i", 0.0987, 0.8096, 0.6531], ["C", "2i", 0.1086, 0.1105, 0.3316], ["C", "2i", 0.1655, 0.0747, 0.2426], ["C", "2i", 0.1699, 0.7724, 0.5586], ["C", "2i", 0.1926, 0.8032, 0.8146], ["C", "2i", 0.2129, 0.5879, 0.2439], ["C", "2i", 0.2491, 0.7677, 0.7251], ["C", "2i", 0.2506, 0.6207, 0.1553], ["C", "2i", 0.3244, 0.7604, 0.9761], ["C", "2i", 0.3592, 0.2675, 0.7928], ["C", "2i", 0.3593, 0.7614, 0.8882], ["C", "2i", 0.3858, 0.6309, 0.3139], ["C", "2i", 0.3999, 0.2963, 0.7045], ["C", "2i", 0.4657, 0.6926, 0.1365], ["C", "2i", 0.4808, 0.2738, 0.9573], ["H", "2i", 0.062, 0.092, 0.1098], ["H", "2i", 0.065, 0.536, 0.256], ["H", "2i", 0.129, 0.588, 0.1068], ["H", "2i", 0.174, 0.777, 0.998], ["H", "2i", 0.21, 0.08, 0.3834], ["H", "2i", 0.211, 0.216, 0.8061], ["H", "2i", 0.276, 0.262, 0.6547], ["H", "2i", 0.304, 0.017, 0.2324], ["H", "2i", 0.356, 0.61, 0.3759], ["H", "2i", 0.393, 0.714, 0.714], ["H", "2i", 0.491, 0.268, 0.1293], ["O", "2i", 0.2809, 0.2714, 0.9777], ["F", "2i", 0.004, 0.2218, 0.5055], ["F", "2i", 0.258, 0.6078, 0.5449], ["F", "2i", 0.3326, 0.8946, 0.5402]]}}, "measured": ["Measured at 100 K: a = 5.828 Å, b = 7.342 Å, c = 14.865 Å, α = 95.45°, β = 94.83° and γ = 92.51° (Moulton et al., Organometallics, 2007; COD 4073809). The relaxed volume is 5.4% smaller. In the measured cell, the relaxed fractional coordinates put every atom but H within 0.18 Å of its measured place, and every H within 0.23 Å. A measured place of H is often rough, above all where it was found with X-rays, which hardly see H and put it too near the atom that it is bonded to."], "notes_on_the_results": {"notes": ["Its volume ends 5% smaller than in the measured structure from which it began. The calculation leaves out thermal and zero-point expansion.", "The strongest bonds, judged by their lengths, form separate C₁₆H₁₁OF₃ groups, and the shortest contact between those is H–F at 2.38 Å. Between atoms other than H it is F–F at 2.74 Å.", "No moments survive from a start with parallel spins.", "The band gap is indirect, from the zone-boundary point k = (0.5, 0, −0.5) to a point near k = (0.23, −0.36, 0.03). The least direct gap lies at a point near k = (0.29, −0.39, 0.19). Here k is in the reciprocal axes of the conventional cell."]}, "run_times": {"relaxation_and_ground_state": ["The learned potential PET-MAD, first guess at the structure, which DFT may not use (62 atoms): 46 s on 4 vCPUs (AMD EPYC).", "r²SCAN+rVV10 single point (62 atoms, 18 k-points, spin-polarised): 10 s on 16 vCPUs (AMD EPYC).", "r²SCAN+rVV10 relaxation, 3 runs (62 atoms): from 17 s (24 k-points, 2 steps) to 59 s (18 k-points, 14 steps) on 16 vCPUs (Intel Xeon), summing to 2.1 min.", "r²SCAN+rVV10 single point with band energies, 2 runs (62 atoms, 24 k-points): 12 s (bands at 54 k-points) and 24 s (bands at 31 k-points) on 16 vCPUs (AMD EPYC).", "Together these used 48 vCPU-minutes."]}}